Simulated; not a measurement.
{"material": "amorphous Hf₀.₈Pr₀.₂O₁.₆₃N₀.₁₈ on AlGaAs₂", "family": "amorphous insulators on silicon, germanium and other cubic channels", "design": {"channel": "AlGaAs2", "host": "Hf", "guest": "Pr", "share": 0.2, "nitrogen": 0.1}, "what": "one periodic stack of amorphous Hf₀.₈Pr₀.₂O₁.₆₃N₀.₁₈ and AlGaAs₂(001), with two interfaces", "formula": "Al24Ga24Hf36Pr9As40N9O84", "method": "A stack is periodic, with two abrupt interfaces on AlGaAs₂(001), and has no native oxide, interlayer, hydrogen or fixed charge. Both of the channel's faces end in Al and Ga. The insulator has just enough extra anions to take the electrons of the faces' cut bonds. The channel is an unstrained, ordered cell of eight atoms, and not a random alloy. The insulator was melted and quenched between the faces by the learned potential PET-MAD, with every mass set to 25 u, under restraints that keep the channel whole, its back bonds free of anions, the anions apart and the film unpolarised. Then r²SCAN relaxed it for up to about eight steps at one k-point, with the channel's inner planes held, and lined up the two sides by the potentials at their atoms. The insulator's edges are medians over 6 cells of the glass alone, which PET-MAD quenched and r²SCAN relaxed. They are from PBE0 with 1/ε∞ of exact exchange, in one snapshot of PET-MAD's zero-point and 300 K vibrations. The channel's edges are HSE06's at r²SCAN's lattice, with the valence edge raised as spin–orbit coupling raises r²SCAN's. The code is our DFT code, but for the channel's lattice and spin–orbit shift and the glass's ε∞, which are VASP's.", "check_against_measurements": {"summary": "This method failed its check, against internal photoemission from one group on 12 channels and photoemission from seven groups on silicon. Between channels, a change in the insulator's conduction edge over the channel's valence edge was 0.68 eV off (root mean square), where 0.5 was allowed and predicting no change gives 0.70. A change of insulator was 0.69 eV off for electrons, against 0.64, and 0.87 for holes, against 0.92. Without silica, both were about twice as far off as predicting no change. Against internal photoemission, the conduction edges of insulators other than silica lay 0.5 eV too low on silicon, on average, and 0.5 eV too high on germanium. Barriers for holes were 0.7 eV too high on average, and Al₂O₃'s and HfO₂'s on silicon 0.9 to 2.3 eV too high. Nine of the alloy channels weren't compared, SiGe among them. The channel's gap, which the barrier for electrons subtracts, is unchecked, as are the density, the permittivity and the bonds.", "properties": {}}, "known_limit": "Where our DFT code holds a lanthanide's 4f shell in the core, it uses pslibrary's PAW files with an added f projector. That projector was set by agreement with VASP, so a repeat in VASP isn't wholly independent.", "caveats": ["The potential feels no long-range field, and it sets where the ions near the interface end up, and so the interface's dipole. Melting eight pairs again in r²SCAN moved their mean barriers by up to 0.7 eV, and the standard errors leave that out.", "A stack has a gap if r²SCAN gives it over 0.3 eV at its one k-point. The others are averaged in, and the mean is unsound if they are the majority.", "The learned potential treated Pr as La. DFT has Pr with its 4f shell in the core, so the edges leave out any 4f levels.", "By our own rule, a cell is partly crystallised if its cations' strongest Bragg peak is over half a perfect crystal's. Glassy ones have 0.15 to 0.4 of it, and some lie between.", "The hybrid's gaps of these glasses can miss those of real films by about 2 eV either way. Silica's is 9.9 eV against a measured 8.9 (Afanas'ev and Stesmans, 2000)."], "this_stack": {"electron_barrier_ev": 1.632, "hole_barrier_ev": 1.827, "r2scan_gap_at_one_k_point_ev": 1.964}, "mean_of_all_stacks": {"electron_barrier_ev": 1.237, "hole_barrier_ev": 2.22, "percent_with_a_gap": 100.0}, "partly_crystallised": false, "strongest_bragg_peak_of_the_cations": 0.177, "mean_atom_of_the_channel_faces": {"bonds_to_insulator_anions": 1.875, "bonds_to_insulator_cations": 0.062, "bonds_along_the_face": 0.0, "share_with_under_four_bonds": 0.188}, "largest_force_left_ev_angstrom": 0.121, "quench_ps": 14.4, "structure_from_learned_potential": {"lattice_angstrom": [[11.347, 0.0, 0.0], [0.0, 11.347, 0.0], [0.0, 0.0, 30.879]], "sites_fractional": [["Al", 0.9525, 0.9767, 0.4615], ["Ga", 0.2314, 0.2373, 0.4547], ["Al", 0.0123, 0.5265, 0.4669], ["Ga", 0.2148, 0.7136, 0.447], ["Al", 0.5271, 0.0224, 0.4643], ["Ga", 0.7259, 0.2406, 0.4483], ["Al", 0.5543, 0.5816, 0.4793], ["Ga", 0.7522, 0.77, 0.4444], ["As", 0.1177, 0.3838, 0.4165], ["As", 0.3769, 0.123, 0.4165], ["As", 0.1148, 0.8822, 0.4166], ["As", 0.3886, 0.6206, 0.4188], ["As", 0.6071, 0.3899, 0.4144], ["As", 0.8764, 0.1249, 0.4114], ["As", 0.6193, 0.8974, 0.407], ["As", 0.8755, 0.6184, 0.4132], ["Al", 0.0018, 0.2536, 0.3672], ["Ga", 0.2502, 0.0001, 0.3687], ["Al", 0.9975, 0.7488, 0.3677], ["Ga", 0.2554, 0.5001, 0.3689], ["Al", 0.5007, 0.254, 0.3683], ["Ga", 0.7538, 0.0057, 0.3635], ["Al", 0.4986, 0.753, 0.3678], ["Ga", 0.7449, 0.4931, 0.3679], ["As", 0.1246, 0.125, 0.3215], ["As", 0.3754, 0.375, 0.3215], ["As", 0.1246, 0.625, 0.3215], ["As", 0.3754, 0.875, 0.3215], ["As", 0.6246, 0.125, 0.3215], ["As", 0.8754, 0.375, 0.3215], ["As", 0.6246, 0.625, 0.3215], ["As", 0.8754, 0.875, 0.3215], ["Al", 0.0, 0.0, 0.2756], ["Ga", 0.25, 0.25, 0.2756], ["Al", 0.0, 0.5, 0.2756], ["Ga", 0.25, 0.75, 0.2756], ["Al", 0.5, 0.0, 0.2756], ["Ga", 0.75, 0.25, 0.2756], ["Al", 0.5, 0.5, 0.2756], ["Ga", 0.75, 0.75, 0.2756], ["As", 0.1246, 0.375, 0.2297], ["As", 0.3754, 0.125, 0.2297], ["As", 0.1246, 0.875, 0.2297], ["As", 0.3754, 0.625, 0.2297], ["As", 0.6246, 0.375, 0.2297], ["As", 0.8754, 0.125, 0.2297], ["As", 0.6246, 0.875, 0.2297], ["As", 0.8754, 0.625, 0.2297], ["Al", 0.0, 0.25, 0.1837], ["Ga", 0.25, 0.0, 0.1837], ["Al", 0.0, 0.75, 0.1837], ["Ga", 0.25, 0.5, 0.1837], ["Al", 0.5, 0.25, 0.1837], ["Ga", 0.75, 0.0, 0.1837], ["Al", 0.5, 0.75, 0.1837], ["Ga", 0.75, 0.5, 0.1837], ["As", 0.1246, 0.125, 0.1378], ["As", 0.3754, 0.375, 0.1378], ["As", 0.1246, 0.625, 0.1378], ["As", 0.3754, 0.875, 0.1378], ["As", 0.6246, 0.125, 0.1378], ["As", 0.8754, 0.375, 0.1378], ["As", 0.6246, 0.625, 0.1378], ["As", 0.8754, 0.875, 0.1378], ["Al", 0.0035, 0.9966, 0.0909], ["Ga", 0.2516, 0.246, 0.0924], ["Al", 0.0053, 0.4944, 0.0926], ["Ga", 0.2496, 0.7485, 0.0893], ["Al", 0.5084, 0.9933, 0.0917], ["Ga", 0.7608, 0.2398, 0.0901], ["Al", 0.4987, 0.5037, 0.0904], ["Ga", 0.7421, 0.7562, 0.091], ["As", 0.1228, 0.3659, 0.0447], ["As", 0.3777, 0.114, 0.0506], ["As", 0.124, 0.8748, 0.0431], ["As", 0.3809, 0.6321, 0.0407], ["As", 0.6263, 0.3653, 0.0456], ["As", 0.8917, 0.1184, 0.0402], ["As", 0.6216, 0.8748, 0.0382], ["As", 0.8792, 0.6284, 0.0501], ["Al", 0.0547, 0.2102, 0.9925], ["Ga", 0.2573, 0.0013, 0.9969], ["Al", 0.9777, 0.7627, 0.0005], ["Ga", 0.2749, 0.4718, 0.0051], ["Al", 0.4835, 0.2472, 0.0041], ["Ga", 0.7732, 0.9804, 0.9938], ["Al", 0.4615, 0.7893, 0.9872], ["Ga", 0.7566, 0.4987, 0.0105], ["O", 0.8799, 0.858, 0.9713], ["N", 0.6824, 0.1492, 0.7729], ["O", 0.956, 0.4718, 0.516], ["O", 0.8838, 0.7408, 0.7083], ["Pr", 0.4359, 0.7316, 0.7625], ["O", 0.0368, 0.8775, 0.6646], ["Hf", 0.8819, 0.8705, 0.5456], ["Hf", 0.8314, 0.1653, 0.9127], ["N", 0.1851, 0.1347, 0.9661], ["Hf", 0.6952, 0.0455, 0.604], ["Hf", 0.3195, 0.1712, 0.8295], ["O", 0.8816, 0.4811, 0.719], ["Hf", 0.2537, 0.0117, 0.7215], ["O", 0.2301, 0.6097, 0.6091], ["N", 0.1228, 0.5066, 0.7638], ["O", 0.6764, 0.5038, 0.4977], ["N", 0.4811, 0.5925, 0.6293], ["O", 0.2567, 0.7698, 0.7939], ["O", 0.0383, 0.6972, 0.9533], ["O", 0.4679, 0.6165, 0.5264], ["O", 0.6484, 0.5764, 0.8767], ["O", 0.4847, 0.1799, 0.9526], ["O", 0.9871, 0.8891, 0.848], ["O", 0.1796, 0.2566, 0.8867], ["Hf", 0.2866, 0.403, 0.7525], ["O", 0.4742, 0.9328, 0.506], ["O", 0.8134, 0.733, 0.629], ["Hf", 0.1765, 0.6217, 0.8133], ["O", 0.7099, 0.078, 0.9478], ["O", 0.8782, 0.6944, 0.537], ["Hf", 0.5859, 0.96, 0.6988], ["Pr", 0.0677, 0.6212, 0.5662], ["O", 0.9753, 0.2305, 0.9439], ["Hf", 0.5273, 0.5002, 0.5741], ["O", 0.3192, 0.0847, 0.7741], ["O", 0.7838, 0.983, 0.7096], ["O", 0.964, 0.0228, 0.5156], ["O", 0.3534, 0.889, 0.9702], ["O", 0.8847, 0.5142, 0.6062], ["O", 0.8761, 0.696, 0.8817], ["O", 0.5563, 0.5532, 0.7421], ["O", 0.7856, 0.5065, 0.9542], ["Hf", 0.8778, 0.599, 0.6664], ["Hf", 0.0736, 0.3519, 0.8458], ["O", 0.3384, 0.21, 0.6206], ["O", 0.9623, 0.1826, 0.855], ["Hf", 0.5606, 0.8014, 0.5355], ["O", 0.0444, 0.8319, 0.5719], ["O", 0.7909, 0.2747, 0.5018], ["O", 0.7654, 0.6423, 0.7901], ["O", 0.7029, 0.903, 0.5524], ["Hf", 0.6603, 0.9954, 0.8093], ["O", 0.0135, 0.7011, 0.7976], ["Hf", 0.9793, 0.8405, 0.9107], ["O", 0.2783, 0.841, 0.7082], ["O", 0.9267, 0.3807, 0.8053], ["O", 0.6955, 0.8411, 0.846], ["O", 0.6262, 0.7226, 0.4794], ["Hf", 0.0963, 0.0966, 0.9054], ["Pr", 0.3405, 0.7691, 0.6364], ["N", 0.4365, 0.3215, 0.7117], ["N", 0.9255, 0.2411, 0.6805], ["O", 0.5463, 0.3638, 0.635], ["O", 0.8547, 0.8644, 0.4763], ["Pr", 0.9756, 0.2245, 0.5364], ["Hf", 0.1857, 0.492, 0.6577], ["Hf", 0.8066, 0.5113, 0.8938], ["Hf", 0.6364, 0.2534, 0.5386], ["Hf", 0.5862, 0.7462, 0.8861], ["O", 0.6907, 0.3335, 0.7163], ["O", 0.1893, 0.4866, 0.858], ["O", 0.1871, 0.2023, 0.5087], ["Hf", 0.8596, 0.8752, 0.6658], ["O", 0.2583, 0.945, 0.5964], ["O", 0.1634, 0.0765, 0.6711], ["O", 0.7775, 0.1921, 0.5814], ["O", 0.7157, 0.1168, 0.8615], ["O", 0.1094, 0.3823, 0.6154], ["Hf", 0.5615, 0.2788, 0.7622], ["O", 0.4531, 0.7131, 0.8485], ["O", 0.3458, 0.093, 0.8937], ["O", 0.1221, 0.6274, 0.4844], ["N", 0.6464, 0.1291, 0.6632], ["O", 0.4081, 0.314, 0.7969], ["O", 0.5188, 0.9182, 0.8982], ["Hf", 0.0892, 0.2352, 0.6543], ["Hf", 0.7945, 0.5373, 0.5433], ["Hf", 0.7232, 0.5063, 0.7553], ["O", 0.4282, 0.0434, 0.6907], ["O", 0.5001, 0.0904, 0.8337], ["O", 0.3756, 0.3485, 0.9864], ["Hf", 0.5033, 0.4858, 0.6828], ["O", 0.53, 0.7151, 0.9457], ["O", 0.1777, 0.2889, 0.7969], ["Pr", 0.7618, 0.3425, 0.6404], ["O", 0.6755, 0.8969, 0.6445], ["O", 0.5694, 0.912, 0.7623], ["O", 0.095, 0.9718, 0.7552], ["O", 0.4132, 0.3109, 0.8814], ["Hf", 0.0136, 0.3782, 0.7436], ["O", 0.163, 0.0545, 0.8426], ["O", 0.344, 0.545, 0.7909], ["O", 0.8773, 0.9715, 0.6059], ["O", 0.4855, 0.3458, 0.5417], ["O", 0.9162, 0.1739, 0.7703], ["O", 0.2245, 0.4771, 0.9479], ["N", 0.1603, 0.3434, 0.7018], ["Pr", 0.2988, 0.8722, 0.8764], ["O", 0.9852, 0.4687, 0.8906], ["Hf", 0.6251, 0.7136, 0.6342], ["O", 0.0734, 0.1383, 0.5945], ["Hf", 0.115, 0.5707, 0.914], ["O", 0.6898, 0.4088, 0.5728], ["Hf", 0.5373, 0.0852, 0.8989], ["O", 0.5026, 0.8147, 0.5953], ["O", 0.9317, 0.0188, 0.914], ["O", 0.7841, 0.331, 0.883], ["Hf", 0.0023, 0.0308, 0.8051], ["Pr", 0.4776, 0.4742, 0.8453], ["O", 0.3282, 0.5332, 0.6983], ["N", 0.6638, 0.3855, 0.8016], ["O", 0.6081, 0.1467, 0.4811], ["O", 0.0574, 0.604, 0.6697], ["Hf", 0.093, 0.9692, 0.613], ["Hf", 0.7974, 0.1571, 0.7183], ["O", 0.5215, 0.79, 0.6868], ["Hf", 0.7934, 0.2576, 0.8188], ["Pr", 0.336, 0.1168, 0.5605], ["Hf", 0.8582, 0.7699, 0.82], ["O", 0.8369, 0.9459, 0.7941], ["O", 0.658, 0.6408, 0.5726], ["O", 0.1644, 0.7069, 0.8773], ["O", 0.136, 0.9231, 0.9188], ["Hf", 0.4714, 0.2115, 0.661], ["O", 0.5567, 0.1174, 0.5722], ["Hf", 0.3199, 0.2561, 0.9317], ["Pr", 0.0851, 0.7585, 0.7301], ["O", 0.6935, 0.5623, 0.6726]]}, "structure_after_r2scan": {"lattice_angstrom": [[11.347, 0.0, 0.0], [0.0, 11.347, 0.0], [0.0, 0.0, 30.879]], "sites_fractional": [["Al", 0.9508, 0.9765, 0.4631], ["Ga", 0.2317, 0.2376, 0.4575], ["Al", 0.0117, 0.5236, 0.4682], ["Ga", 0.212, 0.7137, 0.4504], ["Al", 0.5261, 0.0224, 0.4655], ["Ga", 0.7262, 0.2414, 0.4518], ["Al", 0.5491, 0.5759, 0.4784], ["Ga", 0.7534, 0.7664, 0.4455], ["As", 0.1179, 0.382, 0.4177], ["As", 0.3759, 0.1234, 0.4176], ["As", 0.1133, 0.881, 0.418], ["As", 0.3846, 0.6231, 0.4192], ["As", 0.6099, 0.3897, 0.4155], ["As", 0.8739, 0.1258, 0.4132], ["As", 0.6204, 0.8958, 0.4086], ["As", 0.8763, 0.6166, 0.4138], ["Al", 0.0006, 0.2523, 0.3681], ["Ga", 0.2493, 0.9992, 0.3694], ["Al", 0.9975, 0.7482, 0.3682], ["Ga", 0.255, 0.5006, 0.3694], ["Al", 0.5005, 0.2543, 0.369], ["Ga", 0.7533, 0.0053, 0.3643], ["Al", 0.4983, 0.7535, 0.3683], ["Ga", 0.7452, 0.493, 0.3678], ["As", 0.1246, 0.125, 0.3215], ["As", 0.3754, 0.375, 0.3215], ["As", 0.1246, 0.625, 0.3215], ["As", 0.3754, 0.875, 0.3215], ["As", 0.6246, 0.125, 0.3215], ["As", 0.8754, 0.375, 0.3215], ["As", 0.6246, 0.625, 0.3215], ["As", 0.8754, 0.875, 0.3215], ["Al", 0.0, 0.0, 0.2756], ["Ga", 0.25, 0.25, 0.2756], ["Al", 0.0, 0.5, 0.2756], ["Ga", 0.25, 0.75, 0.2756], ["Al", 0.5, 0.0, 0.2756], ["Ga", 0.75, 0.25, 0.2756], ["Al", 0.5, 0.5, 0.2756], ["Ga", 0.75, 0.75, 0.2756], ["As", 0.1246, 0.375, 0.2297], ["As", 0.3754, 0.125, 0.2297], ["As", 0.1246, 0.875, 0.2297], ["As", 0.3754, 0.625, 0.2297], ["As", 0.6246, 0.375, 0.2297], ["As", 0.8754, 0.125, 0.2297], ["As", 0.6246, 0.875, 0.2297], ["As", 0.8754, 0.625, 0.2297], ["Al", 0.0, 0.25, 0.1837], ["Ga", 0.25, 0.0, 0.1837], ["Al", 0.0, 0.75, 0.1837], ["Ga", 0.25, 0.5, 0.1837], ["Al", 0.5, 0.25, 0.1837], ["Ga", 0.75, 0.0, 0.1837], ["Al", 0.5, 0.75, 0.1837], ["Ga", 0.75, 0.5, 0.1837], ["As", 0.1246, 0.125, 0.1378], ["As", 0.3754, 0.375, 0.1378], ["As", 0.1246, 0.625, 0.1378], ["As", 0.3754, 0.875, 0.1378], ["As", 0.6246, 0.125, 0.1378], ["As", 0.8754, 0.375, 0.1378], ["As", 0.6246, 0.625, 0.1378], ["As", 0.8754, 0.875, 0.1378], ["Al", 0.0063, 0.9944, 0.0918], ["Ga", 0.2501, 0.2486, 0.0923], ["Al", 0.0039, 0.4945, 0.0924], ["Ga", 0.2511, 0.7479, 0.0891], ["Al", 0.5067, 0.9958, 0.0917], ["Ga", 0.7597, 0.241, 0.0902], ["Al", 0.4992, 0.5018, 0.089], ["Ga", 0.7427, 0.7547, 0.0919], ["As", 0.1195, 0.3665, 0.0439], ["As", 0.3763, 0.1188, 0.0505], ["As", 0.1263, 0.8741, 0.0432], ["As", 0.3807, 0.6329, 0.0391], ["As", 0.6231, 0.3604, 0.0437], ["As", 0.8939, 0.1189, 0.0437], ["As", 0.6244, 0.8753, 0.0414], ["As", 0.8764, 0.6257, 0.0501], ["Al", 0.0469, 0.2081, 0.993], ["Ga", 0.2558, 0.0085, 0.9969], ["Al", 0.9811, 0.7573, 0.0018], ["Ga", 0.2698, 0.4733, 0.0035], ["Al", 0.4782, 0.2446, 0.9998], ["Ga", 0.7805, 0.9777, 0.9987], ["Al", 0.4646, 0.8015, 0.9903], ["Ga", 0.7513, 0.4989, 0.0094], ["O", 0.8837, 0.856, 0.975], ["N", 0.6688, 0.1252, 0.7762], ["O", 0.9534, 0.4669, 0.5167], ["O", 0.8753, 0.7306, 0.7092], ["Pr", 0.4253, 0.7209, 0.7577], ["O", 0.0317, 0.8658, 0.6645], ["Hf", 0.877, 0.8646, 0.5464], ["Hf", 0.8178, 0.1589, 0.9153], ["N", 0.1778, 0.1375, 0.9658], ["Hf", 0.6897, 0.0381, 0.6061], ["Hf", 0.2792, 0.1806, 0.8265], ["O", 0.8719, 0.4756, 0.7194], ["Hf", 0.2418, 0.9961, 0.7218], ["O", 0.2259, 0.6055, 0.6085], ["N", 0.1185, 0.5158, 0.7576], ["O", 0.6513, 0.4864, 0.5048], ["N", 0.4781, 0.581, 0.6281], ["O", 0.2464, 0.7727, 0.7944], ["O", 0.0393, 0.6899, 0.9549], ["O", 0.4613, 0.6175, 0.5248], ["O", 0.6243, 0.5737, 0.8805], ["O", 0.4646, 0.1768, 0.9487], ["O", 0.9771, 0.8743, 0.849], ["O", 0.1618, 0.2529, 0.8836], ["Hf", 0.2814, 0.4078, 0.7486], ["O", 0.4729, 0.9286, 0.5056], ["O", 0.809, 0.7265, 0.6297], ["Hf", 0.1703, 0.6159, 0.8121], ["O", 0.7179, 0.0814, 0.9582], ["O", 0.8687, 0.688, 0.5378], ["Hf", 0.5832, 0.9484, 0.7023], ["Pr", 0.0553, 0.615, 0.5678], ["O", 0.964, 0.2223, 0.9454], ["Hf", 0.5212, 0.4965, 0.5708], ["O", 0.2889, 0.0833, 0.774], ["O", 0.776, 0.9704, 0.7119], ["O", 0.9599, 0.0229, 0.5171], ["O", 0.3598, 0.9018, 0.974], ["O", 0.8784, 0.506, 0.6053], ["O", 0.88, 0.6816, 0.8848], ["O", 0.565, 0.5499, 0.7435], ["O", 0.7723, 0.5057, 0.9527], ["Hf", 0.8685, 0.5906, 0.6672], ["Hf", 0.0367, 0.341, 0.847], ["O", 0.3316, 0.2034, 0.627], ["O", 0.9399, 0.1803, 0.8576], ["Hf", 0.5571, 0.7956, 0.5348], ["O", 0.04, 0.8249, 0.5719], ["O", 0.7896, 0.2741, 0.5057], ["O", 0.7737, 0.5933, 0.8057], ["O", 0.6991, 0.896, 0.5533], ["Hf", 0.6553, 0.9671, 0.8141], ["O", 0.0095, 0.6934, 0.7968], ["Hf", 0.9748, 0.8344, 0.9121], ["O", 0.2731, 0.8248, 0.7077], ["O", 0.899, 0.3694, 0.8017], ["O", 0.6961, 0.8134, 0.8493], ["O", 0.6304, 0.7112, 0.48], ["Hf", 0.0851, 0.0906, 0.9055], ["Pr", 0.3384, 0.7605, 0.6358], ["N", 0.4361, 0.3156, 0.7166], ["N", 0.9224, 0.2322, 0.6843], ["O", 0.5462, 0.3487, 0.6406], ["O", 0.8556, 0.8615, 0.4773], ["Pr", 0.9762, 0.2226, 0.5387], ["Hf", 0.1822, 0.4856, 0.6551], ["Hf", 0.7866, 0.505, 0.8915], ["Hf", 0.6327, 0.2492, 0.542], ["Hf", 0.5658, 0.7441, 0.885], ["O", 0.6967, 0.3156, 0.7231], ["O", 0.1604, 0.4783, 0.8549], ["O", 0.1859, 0.2022, 0.5114], ["Hf", 0.8539, 0.8674, 0.667], ["O", 0.2553, 0.9386, 0.5991], ["O", 0.1541, 0.0668, 0.6732], ["O", 0.7719, 0.1863, 0.5849], ["O", 0.693, 0.1048, 0.8642], ["O", 0.1044, 0.3743, 0.6147], ["Hf", 0.5308, 0.2476, 0.7724], ["O", 0.4279, 0.7009, 0.8509], ["O", 0.3193, 0.0895, 0.8865], ["O", 0.1188, 0.6256, 0.4869], ["N", 0.6418, 0.1184, 0.6663], ["O", 0.3697, 0.3213, 0.7979], ["O", 0.5082, 0.9315, 0.8731], ["Hf", 0.0837, 0.2277, 0.656], ["Hf", 0.7878, 0.5282, 0.5453], ["Hf", 0.7192, 0.4764, 0.7619], ["O", 0.4242, 0.0336, 0.6974], ["O", 0.4706, 0.1409, 0.8259], ["O", 0.3736, 0.3533, 0.9861], ["Hf", 0.5072, 0.4786, 0.6832], ["O", 0.5381, 0.7447, 0.9468], ["O", 0.1352, 0.2914, 0.7942], ["Pr", 0.7568, 0.3332, 0.6442], ["O", 0.669, 0.8885, 0.6463], ["O", 0.5596, 0.8904, 0.7662], ["O", 0.0821, 0.9494, 0.7541], ["O", 0.4006, 0.3145, 0.8839], ["Hf", 0.0131, 0.3778, 0.7436], ["O", 0.1353, 0.0503, 0.8401], ["O", 0.3348, 0.5482, 0.7895], ["O", 0.8721, 0.9639, 0.6075], ["O", 0.4752, 0.3334, 0.546], ["O", 0.8985, 0.1483, 0.7746], ["O", 0.2121, 0.4577, 0.9448], ["N", 0.1581, 0.3401, 0.701], ["Pr", 0.2756, 0.8683, 0.8629], ["O", 0.9661, 0.458, 0.8926], ["Hf", 0.6207, 0.7056, 0.6329], ["O", 0.0701, 0.1305, 0.5962], ["Hf", 0.0997, 0.5618, 0.9119], ["O", 0.6821, 0.4024, 0.5768], ["Hf", 0.4978, 0.102, 0.8883], ["O", 0.4994, 0.8073, 0.5945], ["O", 0.9222, 0.0109, 0.9138], ["O", 0.7666, 0.3229, 0.8844], ["Hf", 0.9873, 0.0095, 0.8028], ["Pr", 0.4657, 0.4729, 0.8438], ["O", 0.3288, 0.5299, 0.6974], ["N", 0.6342, 0.3624, 0.8064], ["O", 0.6076, 0.1461, 0.4829], ["O", 0.0491, 0.594, 0.6662], ["Hf", 0.088, 0.9606, 0.6138], ["Hf", 0.7857, 0.1486, 0.721], ["O", 0.515, 0.7792, 0.6872], ["Hf", 0.7737, 0.2361, 0.8203], ["Pr", 0.3333, 0.1165, 0.5643], ["Hf", 0.856, 0.7454, 0.823], ["O", 0.8214, 0.9202, 0.7958], ["O", 0.6539, 0.6372, 0.5718], ["O", 0.1556, 0.6981, 0.8765], ["O", 0.1308, 0.919, 0.917], ["Hf", 0.4672, 0.2024, 0.6664], ["O", 0.5511, 0.1092, 0.574], ["Hf", 0.2978, 0.2737, 0.9317], ["Pr", 0.0787, 0.7403, 0.7278], ["O", 0.6873, 0.5491, 0.6684]]}, "definitions": "The barrier for holes is the channel's valence edge less the insulator's, and that for electrons is the insulator's conduction edge less the channel's. By our own rule, the glass's valence edge passes over one filled level for every 20 anions, which in oxides usually puts it 0.2 to 0.7 eV under the highest, and with nitrogen can put it further. Its conduction edge passes over up to as many empty levels that are spread over fewer than ten atoms.", "run_times": ["r²SCAN and HSE06 on the channel's crystal in our DFT code (8 atoms): 41 s on 16 vCPUs (AMD EPYC).", "melt, quench and vibrations of the glass with PET-MAD, 6 runs (98 atoms): 1,016 to 1,277 s each on 4 vCPUs (Intel Xeon).", "r²SCAN relaxation of the glass in our DFT code, 6 runs (98 atoms): 283 to 910 s each on 16 vCPUs (AMD EPYC, Intel Xeon).", "levels of the glass in our DFT code, once with HSE06 and twice with dielectric-dependent PBE0, 6 runs (98 atoms): 601 to 1,090 s each on 16 vCPUs (Intel Xeon).", "melt and quench of the insulator on the channel with PET-MAD, 10 runs (226 atoms): 621 to 1,468 s each on 16 vCPUs (AMD EPYC, Intel Xeon).", "r²SCAN relaxation of the stack in our DFT code, 10 runs (226 atoms): 269 to 1,190 s each on 16 vCPUs (AMD EPYC, Intel Xeon)."]}